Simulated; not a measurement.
{"film": "amorphous Hf₂Si₂O₅N₂", "guest": "V", "charge": "+2", "method": "Plane-wave PAW DFT in our DFT code, at Γ, in fixed periodic cells with one added atom of the guest. Many starts were proposed by a learned potential, and r²SCAN found every structure here, with a cutoff of 330 eV, coarse grids and a held total spin. Energies are single points at those structures, with a free spin and the program's search for lower electronic states, in r²SCAN, r²SCAN+rVV10 and PBEsol at 570 eV, and in HSE06 and DD-PBE0 at 510 eV. (The cutoffs are smooth, and the program's warnings quote their upper ends, 10% higher.) Another method may prefer another site, spin or path than r²SCAN's. DD-PBE0 is PBE0 with 1/ε∞ of exact exchange, here 0.27. A full shell with a wide gap was tested for a magnetic state only in r²SCAN. There is no spin–orbit coupling, and no thermal or zero-point term. A cell's highest filled and lowest empty Kohn–Sham levels are given where they lie at the guest, shifted for its images, which can put them outside the gap.", "cells": "The film is modelled by 6 periodic cells, with no surface, which were chosen from 12 for a low energy, a wide gap and few dangling bonds. First the learned potential PET-MAD-S 1.6 quenched them from the melt at a median rate of about 70 K/ps, with springs to keep hot anions from pairing. r²SCAN, in an earlier build of our DFT code, then aged each by keeping whichever of over 100 local disturbances lowered it, and r²SCAN+rVV10 relaxed it to zero stress. This record uses 2 of them.", "check_against_measurements": "This film and charge haven't been checked. In the method's main check, which it missed, singly charged ions' barriers in SiO₂ and As₂Se₃ were about a quarter too low. Six looser comparisons were from 56% too low to 31% too high, and four disputed or doubtful measurements were missed by factors of 2 to 9.", "known_errors": "Cells' barriers scatter by a median 21% of their mean. A missed chain leaves a barrier too high, and a missed site too low. Searched twice as hard from another seed, 11 barriers under 2.8 eV moved by a mean of 7% (37% at worst). Higher ones are usually too high: 11 moved by a mean of 12% (39% at worst), mostly downwards. The RPA, at r²SCAN's structures, differed from 113 full shells' barriers by a mean of 4%, and VASP's r²SCAN from 14 barriers by 1%. In cells four times as large, 9 barriers at charge +1 moved by a mean of 1.4%, and 3 other saddles weren't found again. Real films have rarer and deeper traps, and other defects, than a few small cells do.", "film_alone": {"atoms_in_a_cell": {"Hf": 20, "N": 20, "O": 50, "Si": 20}, "density_g_per_cm3": 6.31, "r²SCAN_permittivity_at_Γ_as_a_median_of_three_cells": {"static": 11.9, "optical": 3.76}, "gap_at_Γ_eV": {"r²SCAN": 3.48, "r²SCAN+rVV10": 3.44, "PBEsol": 3.03, "HSE06": 4.38, "DD-PBE0": 5.3}}, "definitions": "A cell's barrier is the highest top on the lowest chain of hops found that takes the guest from its lowest site to a site at least 10 Å away, and counts from the lowest site. The search, in r²SCAN, pulled the guest from the low sites in many directions, ran elastic bands between some of them, converged the saddles that mattered, and relaxed to both sides of each. The other methods were run only at the first site and r²SCAN's one or two highest tops, so they can miss their own highest. It's that atom's own barrier, with no field and no other defect. The charge is the whole cell's, and the barrier has no correction for its images. The film's strain energy is that of its atoms as they stand, with the guest taken away, over the untouched film. Its lasting change compares the last site with the first, each emptied and relaxed. Two of the film's atoms count as bonded up to 0.33 Å over their covalent radii's sum, unless both are Si, Ge, B or P and they share two or more N, O or C neighbours. A bond is listed as broken or made only if their distance also changes by over 0.5 Å, and a metal's contacts with metals, Si or Ge aren't listed.", "this_charge's_mean_energy_over_the_stablest_at_mid-gap_eV": {"r²SCAN": 0.0, "HSE06": 0.0}, "mean_barrier_eV": {"r²SCAN": 2.76, "r²SCAN+rVV10": 2.8, "PBEsol": 2.68, "HSE06": 2.69, "DD-PBE0": 2.71}, "methods_spread_percent_of_r²SCAN's": 4, "methods_agree_on_the_cells'_order": false, "rates": {"about": "log₁₀ of the rate a second of such a move, from each method's mean barrier, with an assumed prefactor of 10¹³ a second, no field, and the film and the charge unchanged. An error of 0.2 eV is 1.5 powers of ten at 400 °C.", "100 °C": {"r²SCAN": -24.3, "r²SCAN+rVV10": -24.8, "PBEsol": -23.2, "HSE06": -23.3, "DD-PBE0": -23.6, "r²SCAN's_slowest_and_fastest_cells": [-24.7, -23.9]}, "400 °C": {"r²SCAN": -7.7, "r²SCAN+rVV10": -8.0, "PBEsol": -7.1, "HSE06": -7.1, "DD-PBE0": -7.3, "r²SCAN's_slowest_and_fastest_cells": [-7.9, -7.5]}}, "by_cell": {"cell 1": {"search": "5 paths that a learned potential proposed, 197 pulls and 8 bands met 94 sites and 26 converged saddles, in 7,535 force calls, of which the last 3,678 gained little or nothing.", "barrier_eV": {"r²SCAN": 2.73, "r²SCAN+rVV10": 2.8, "PBEsol": 2.27, "HSE06": 2.69, "DD-PBE0": 2.74}, "r²SCAN": {"lowest_site": {"film's_bonds_changed": {"broken": {"Hf–O": 5, "Hf–N": 1}, "made": {"Hf–O": 5, "Hf–N": 1}}, "neighbours_Å": "O 2.09, O 2.20, N 2.21, N 2.27, O 2.38, O 2.74", "guest's_Bader_charge_e": 1.54, "cell's_moment_μB": 3.0, "guest's_Hirshfeld_moment_μB": 2.62, "highest_filled_level": {"over_the_film's_valence_edge_eV": 1.43, "share_on_the_guest": 0.81}, "film's_strain_energy_eV": 3.06, "atoms_within_3.6_Å_of_the_guest_xyz": "O 1.11 -1.22 1.29; O -1.74 0.14 1.35; N -1.48 0.38 -1.59; N 0.58 2.20 0.10; O -0.28 -2.00 -1.27; O 1.93 -0.73 -1.80; Si -1.70 -1.33 -1.78; O 1.27 1.20 2.68; Hf 2.43 1.85 1.09; O 0.68 1.44 -2.85; Si -1.06 1.71 -2.62; O 2.82 1.53 -0.90; Hf -3.34 0.35 -0.12; Si -0.32 3.25 1.06; N -2.92 -1.73 -0.68; Hf 1.47 -3.08 0.92; Si 1.65 0.14 -3.17; Si -2.33 1.23 2.42; O 3.30 0.07 1.38"}, "highest_top": {"distance_from_the_lowest_site_Å": 3.7, "film's_bonds_changed_since_then": {"broken": {"Hf–O": 6}, "made": {"Hf–O": 5, "Hf–N": 1}}, "neighbours_Å": "O 1.91, O 1.92, O 2.08, N 2.15, O 2.60, N 2.74", "guest's_Bader_charge_e": 1.5, "cell's_moment_μB": 3.0, "guest's_Hirshfeld_moment_μB": 2.3, "highest_filled_level": {"over_the_film's_valence_edge_eV": 1.42, "share_on_the_guest": 0.73}, "film's_strain_energy_eV": 3.86, "atoms_within_3.6_Å_of_the_guest_xyz": "O -1.64 -0.70 0.66; O 1.14 0.04 -1.54; O 0.04 1.42 1.52; N 1.76 -0.63 1.04; Si 1.16 0.34 2.28; Si 0.75 -1.54 -1.95; O -0.81 2.20 -1.12; N -0.20 -2.57 -0.92; Hf 0.79 2.69 -0.18; Hf -1.94 0.56 2.25; Hf 3.21 0.04 -0.61; O 0.06 -0.38 3.25; O -2.85 1.60 0.68; Hf -1.93 -2.69 1.10; N 2.85 2.01 0.30; O 2.41 -1.85 -1.80; N -0.38 -1.50 -3.20"}, "hops": [{"top_eV": 1.46, "neighbours_at_the_top_Å": "O 2.00, O 2.06, N 2.13, N 2.14, N 2.54", "next_site_eV": 1.27, "neighbours_there_Å": "O 2.03, N 2.06, O 2.13, N 2.16, O 2.17, O 2.69", "guest_moves_Å": 1.3, "film's_largest_move_Å": 1.4, "lesser_sites_passed": 2}, {"top_eV": 1.69, "neighbours_at_the_top_Å": "O 2.00, N 2.02, O 2.03, N 2.10, O 2.65", "next_site_eV": 1.36, "neighbours_there_Å": "O 1.97, N 1.97, N 2.12, O 2.13, O 2.31, O 2.74", "guest_moves_Å": 0.9, "film's_largest_move_Å": 1.0}, {"top_eV": 2.73, "neighbours_at_the_top_Å": "O 1.91, O 1.92, O 2.08, N 2.15, O 2.60, N 2.74", "next_site_eV": 0.42, "neighbours_there_Å": "O 2.09, O 2.10, O 2.17, O 2.18, N 2.29, N 2.71, O 2.78", "guest_moves_Å": 3.4, "film's_largest_move_Å": 0.4, "lesser_sites_passed": 2}, {"top_eV": 2.12, "neighbours_at_the_top_Å": "O 2.03, O 2.12, O 2.12, O 2.26, N 2.48", "next_site_eV": 1.88, "neighbours_there_Å": "O 2.01, O 2.12, N 2.20, O 2.21, N 2.22, Hf 2.66, O 2.73, Hf 2.73", "guest_moves_Å": 5.7, "film's_largest_move_Å": 0.5, "lesser_sites_passed": 5}, {"top_eV": 2.63, "neighbours_at_the_top_Å": "N 2.00, O 2.01, N 2.05, O 2.25, O 2.53", "next_site_eV": 1.14, "neighbours_there_Å": "O 2.09, O 2.12, N 2.17, O 2.18, O 2.37, N 2.38, Hf 2.68", "guest_moves_Å": 2.8, "film's_largest_move_Å": 0.5, "lesser_sites_passed": 1}], "film's_bonds_changed_at_the_end": {"broken": {"Hf–O": 5}, "made": {"Hf–O": 6, "Hf–N": 1}}, "lasting_change_in_the_film_eV": -1.04}}, "cell 2": {"search": "10 paths that a learned potential proposed, 331 pulls (15 of them drawing together atoms of the film that had lost a bond) and 7 bands met 163 sites and 55 converged saddles, in 12,594 force calls, of which the last 3,614 gained little or nothing.", "barrier_eV": {"r²SCAN": 2.79, "r²SCAN+rVV10": 2.8, "PBEsol": 3.09, "HSE06": 2.68, "DD-PBE0": 2.68}, "r²SCAN": {"lowest_site": {"film's_bonds_changed": {"broken": {"Hf–O": 1, "Si–O": 1}, "made": {"Si–O": 1}}, "neighbours_Å": "O 2.03, O 2.05, O 2.10, O 2.17, O 2.17, N 2.23", "guest's_Bader_charge_e": 1.57, "cell's_moment_μB": 3.0, "guest's_Hirshfeld_moment_μB": 2.4, "highest_filled_level": {"over_the_film's_valence_edge_eV": 1.35, "share_on_the_guest": 0.81}, "film's_strain_energy_eV": 3.13, "atoms_within_3.6_Å_of_the_guest_xyz": "O -0.88 -1.81 -0.27; O -0.34 -0.37 1.98; O -1.90 0.90 0.06; O 1.79 -0.92 0.80; O -0.05 0.69 -2.05; N 1.27 1.80 0.30; Hf 1.05 1.03 2.26; Hf -1.61 2.04 -1.61; Si 1.24 0.04 -2.80; O 1.11 -1.58 -2.49; Si 2.70 1.56 -0.65; Hf 0.67 -2.14 2.26; Si -3.05 0.64 1.18; Hf 0.34 -3.15 -1.29; N 2.67 0.65 -2.13"}, "highest_top": {"distance_from_the_lowest_site_Å": 5.9, "film's_bonds_changed_since_then": {"broken": {"Hf–O": 1, "Si–O": 1}, "made": {"Hf–O": 1, "Si–O": 1}}, "neighbours_Å": "O 2.11, N 2.23, O 2.24, N 2.40, O 2.62", "guest's_Bader_charge_e": 1.49, "cell's_moment_μB": 3.0, "guest's_Hirshfeld_moment_μB": 2.73, "highest_filled_level": {"over_the_film's_valence_edge_eV": -0.38, "share_on_the_guest": 0.82}, "lowest_empty_level": {"over_the_film's_valence_edge_eV": 1.77, "share_on_the_guest": 0.84}, "film's_strain_energy_eV": 2.4, "atoms_within_3.6_Å_of_the_guest_xyz": "O 0.93 1.88 -0.18; N -0.40 -2.17 0.27; O 1.88 -0.26 -1.19; N 1.97 0.09 1.36; Si 2.30 0.93 -0.10; O -0.83 1.71 -1.81; Si 0.31 2.81 -1.43; Hf 1.25 -2.73 -1.22; Si -0.68 -2.46 2.05; Si 2.17 -1.63 1.87; Si -1.58 -2.80 -0.80; O -2.81 -1.82 -1.04; N 0.77 -1.98 2.80; O -1.93 -1.59 2.53"}, "hops": [{"top_eV": 1.68, "neighbours_at_the_top_Å": "O 2.01, O 2.03, O 2.09, O 2.13", "next_site_eV": 0.9, "neighbours_there_Å": "O 2.09, O 2.10, N 2.21, O 2.26, O 2.27", "guest_moves_Å": 2.9, "film's_largest_move_Å": 1.1, "lesser_sites_passed": 1}, {"top_eV": 2.59, "neighbours_at_the_top_Å": "O 1.90, O 2.09, O 2.13, O 2.30, O 2.53, Hf 2.64", "next_site_eV": 0.73, "neighbours_there_Å": "O 2.02, O 2.06, O 2.10, O 2.12, O 2.14, Hf 2.69, O 2.72", "guest_moves_Å": 3.4, "film's_largest_move_Å": 0.9, "lesser_sites_passed": 3}, {"top_eV": 1.79, "neighbours_at_the_top_Å": "O 1.92, O 1.95, O 2.15, O 2.24, O 2.47, O 2.61", "next_site_eV": 0.9, "neighbours_there_Å": "O 1.99, O 2.00, O 2.04, O 2.04, N 2.35", "guest_moves_Å": 2.3, "film's_largest_move_Å": 1.0}, {"top_eV": 1.99, "neighbours_at_the_top_Å": "O 2.02, O 2.06, O 2.08, O 2.13, N 2.27", "next_site_eV": 1.14, "neighbours_there_Å": "O 2.02, O 2.12, O 2.13, O 2.13, O 2.22, N 2.24", "guest_moves_Å": 1.7, "film's_largest_move_Å": 1.3}, {"top_eV": 2.71, "neighbours_at_the_top_Å": "O 1.94, N 2.10, N 2.21", "next_site_eV": 1.4, "neighbours_there_Å": "N 2.18, N 2.19, N 2.19, O 2.26, Si 2.50, N 2.55", "guest_moves_Å": 5.4, "film's_largest_move_Å": 0.9, "lesser_sites_passed": 7}, {"top_eV": 2.79, "neighbours_at_the_top_Å": "O 2.11, N 2.23, O 2.24, N 2.40, O 2.62", "next_site_eV": 1.5, "neighbours_there_Å": "O 1.93, O 2.02, O 2.07, O 2.20, Hf 3.80", "guest_moves_Å": 6.1, "film's_largest_move_Å": 0.4, "lesser_sites_passed": 4}], "film's_bonds_changed_at_the_end": {"broken": {"Si–O": 1}, "made": {"Hf–O": 1, "Si–O": 1}}, "lasting_change_in_the_film_eV": -1.01}}}, "run_times": ["further relaxations at one charge, in r²SCAN at the searches' cutoff, in our DFT code, 2 runs (111 atoms): 155 to 156 s each on one H100.", "a stretch of the search for hops, in r²SCAN at the searches' cutoff, in our DFT code, 4 runs (111 atoms): 1,025 to 2,507 s each on one H100.", "searches for saddles and their ends with a learned potential, and not DFT, 4 runs (111 atoms): 475 to 529 s each on one shared H100.", "saddles from proposed paths, in r²SCAN at the searches' cutoff, in our DFT code, 2 runs (111 atoms): 279 to 528 s each on one H100.", "single points in r²SCAN, with the search for lower states, in our DFT code, 8 runs (110 to 111 atoms): 144 to 1,093 s each on 8 vCPUs (AMD EPYC 9755).", "single points in r²SCAN, then r²SCAN+rVV10, then PBEsol, with the search for lower states, in our DFT code, 6 runs (111 atoms): 299 to 837 s each on 8 vCPUs (AMD EPYC 9755).", "single points in HSE06, then DD-PBE0, with the search for lower states, in our DFT code, 6 runs (111 atoms): 34 to 55 s each on one H100.", "relaxations of the film with the guest taken out, in r²SCAN at the searches' cutoff, in our DFT code, 2 runs (110 atoms): 345 to 422 s each on 4 vCPUs (AMD EPYC 9755).", "bands that could complete a lower chain, in r²SCAN at the searches' cutoff, in our DFT code (111 atoms): 39 s on one H100."]}